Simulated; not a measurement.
{"formula": "KZnScF6", "space_group": "Imma", "property": "spin–orbit splittings at the band edges", "method": {"name": "r²SCAN with spin–orbit coupling", "program": "dft", "known_error": "In our tests on 11 semiconductors with no atom heavier than tellurium, r²SCAN's split-off energies were typically 5% under the measured ones (in Carrier and Wei, arXiv:cond-mat/0403409), while its gaps are usually too narrow, and its spin splittings have had only one test against measurement (Sakano et al., arXiv:1205.3005)."}, "notes": ["The bands, and so the gap, were made self-consistent with spin–orbit coupling, with no atom moved.", "The crystal has an inversion, which with time reversal keeps every level twofold, so no band's spins are split.", "Coordinates of k are in the reciprocal axes of the conventional cell.", "The remaining notes are on the crystal's structure and ground state.", "The gap of a halide in r²SCAN is typically 25 to 35% too narrow, by our tests."], "structure": {"cell": {"a": 7.263, "b": 7.631, "c": 10.759}, "sites": [["K", "4e", 0, 0.25, 0.5551], ["Zn", "4c", 0.25, 0.25, 0.25], ["Sc", "4a", 0, 0, 0], ["F", "4e", 0, 0.25, 0.3135], ["F", "4e", 0, 0.25, 0.934], ["F", "16j", 0.2035, 0.0597, 0.1181]], "relaxed_in": "r²SCAN", "starting_structure": "a calculated one from the Alexandria database"}, "values": {"r²SCAN_gap_without_the_coupling_eV": 5.33, "r²SCAN_gap_with_the_coupling_eV": 5.32, "valence_top_at": "zone-boundary point k = (0, 0, 1)", "conduction_bottom_at": "Γ", "valence_spin_splitting_meV": 0, "valence_spin_splitting_coefficient_α_eV_Å": 0, "conduction_spin_splitting_meV": 0, "conduction_spin_splitting_coefficient_α_eV_Å": 0}, "ground_state": {"method": "r²SCAN", "program": "dft", "energy_above_hull_meV_per_atom": 59, "magnetic_order": "none"}, "notes_on_the_results": {"notes": ["Without the coupling, neither edge is a threefold level that lies clear of the other bands, so no split-off energy is given."]}, "run_times": {"this_property": ["r²SCAN+SOC single point with band energies (18 atoms, 45 k-points, with a search for the band edges over many further k-points): 23 s on 16 vCPUs (Intel Xeon)."]}}